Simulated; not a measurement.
{"step": "Zr(CH3)2* + H* → Zr(CH3)* + CH4*", "face": "ZrSi₂(021)", "about": "Part of a network of reactions for the thermal atomic layer deposition of ZrSi2 on itself. The slab was cut from the crystal at rev-vdW-DF2's lattice (a = 3.698, b = 14.789, c = 3.674 Å), and is 8.9 Å thick, with its lowest 56% of atoms held and Si outermost. In rev-vdW-DF2 it had the lowest surface energy, by only 2.8%, of 36 endings of 9 low-index faces that aren't polar, each in its smallest cell, at chemical potentials midway between those of the film's equilibria with its two neighbouring solids. In rev-vdW-DF2's tests of this slab with Cl, CO and an adatom, a finer k-mesh than the energies' moved an energy of adsorption by up to 0.02 eV (1.3%), a wider cell (where the site was the same) by 0.03 eV (2.3%), and more held layers by 0.10 eV (7.1%), where the percentages are of those energies' mean size. By rev-vdW-DF2's static energies this ending would take up more Si even at the film's Si-poor limit, so a lone fragment here binds to a face that would probably be partly covered.", "method": "Plane-wave PAW DFT in our DFT code. rev-vdW-DF2 made the structures and vibrations, from starts that learned potentials proposed, and r²SCAN+rVV10, optB88-vdW and RPBE are single points on those structures. optB88-vdW is close kin to rev-vdW-DF2, so their agreement shows little, and RPBE has no dispersion, so it binds large fragments too weakly. A star marks what is adsorbed. Each fragment is alone in its cell on a clean face, where a film that grows is crowded and rough. Energies are electronic, with no zero-point energy unless they say so. The slab is Zr18Si36, with its lowest 30 atoms held, in a cell of 0.92 nm² by 25 Å, with a dipole correction. Its k-mesh is 2×2 shifted for structures and 3×3 for energies, which are extrapolated from a Gaussian smearing of 0.2 eV. Each energy had a search for lower electronic states. rev-vdW-DF2's also tested for a magnet, and the other methods have spin only where it found one. Wavenumbers are with the slab held still, so by the reduced mass the stretch of a bond to one of its atoms is too low, by up to about half where that atom is much the lighter. Reactants and products are each at their lowest found, and apart, from runs that aren't among those timed here. Atoms count as bonded within 1.22 times the sum of their covalent radii plus 0.1 Å, and hollows of different stacking aren't told apart.", "search": "The learned potential PET-MAD began 18 scans and 40 guesses with the bonds half made, and refined the lowest, which it also tried at 24 other places. Another learned potential climbed from 32 copies of the lowest tops. DFT tried 2 of the lowest paths, and a lower one may exist. Moves between sites and conformers are taken to be faster than the step. One calculator jumped between all these structures, which is the likely cause of any warning on its trajectory's energy.", "known_errors": ["Against 15 barriers of small molecules on Ru, Rh, Ir and NiAl, derived from measurements (three are those of functionals that match molecular beams, one of them RPBE), the mean absolute error was 0.41 eV (46% of the mean size) in rev-vdW-DF2, 0.50 (55%) in r²SCAN+rVV10, 0.35 (39%) in optB88-vdW and 0.16 (18%) in RPBE. On average rev-vdW-DF2 put the 7 from the gas 0.56 eV (77%) too low, the 5 splittings on the surface 0.29 eV (31%) too low and the 3 recombinations 0.28 eV (22%) too high. In rev-vdW-DF2, 29 differences between them of over 0.2 eV (0.87 on average) were 58% off, and 86% had the right sign. So rev-vdW-DF2 missed our pass mark (0.2 eV and 25%, with differences under 50% off and 85% right in sign). RPBE met it. Trends between faces are barely tested. No measured case had a halogen, a precursor or a large ligand, or was on Mo or a silicide.", "In all 26 whole reactions that were checked against tabulated enthalpies (of metal halides, carbonyls and RuO₄), all four methods put the way from the gaseous precursor to the film too far uphill, by a mean 1.6 to 1.9 eV a molecule (47% to 57% of the mean size). Their spread doesn't show this error, and how it's shared among the steps is unknown.", "A random 162 steps were searched again on PET-MAD alone, about three times as hard and from another seed. In rev-vdW-DF2 its top was over 0.1 eV lower (about 14% of a typical barrier) in 24, and that much higher in 11. Only 10 of the lower ones were converged saddles that lead to the products, and those were at most 0.5 eV lower.", "As a test of the program alone, VASP made r²SCAN+rVV10 single points on the same structures for 1099 steps of smaller fragments without spin. Its barriers differed from our DFT code's by a mean 0.004 eV (0.6% of their mean size), and by at most 0.03."], "outcome": "The top is a saddle that was converged on DFT's forces, with a negative curvature along its mode. DFT relaxations from its two sides gave the structures before and after it. Those could stop at 0.05 eV/Å, so either may be a shelf and no true minimum. It's the highest point of a path of several stages, not all of which DFT followed.", "top_above_the_reactants_eV": {"rev-vdW-DF2": 1.11, "r²SCAN+rVV10": 1.19, "optB88-vdW": 1.11, "RPBE": 0.97, "range": "0.22 eV, 20% of their mean size (0.08 eV without RPBE)"}, "reaction_energy_eV": {"rev-vdW-DF2": 0.09, "r²SCAN+rVV10": 0.19, "optB88-vdW": 0.03, "RPBE": -0.37, "range": "0.56 eV, 329% of their mean size (0.16 eV without RPBE)", "signs": "differ, but only by RPBE's"}, "rates": {"about": "By transition-state theory, at kT/h over the highest in free energy of the top and the two sides, with no tunnelling, diffusion or count of equivalent paths. Where two fragments meet, a constant is per site, and is to be multiplied by both coverages. The adsorbate's atoms vibrate harmonically on a rigid slab, with imaginary modes and those under 50 cm⁻¹ raised to that, which understates the entropy of what is loosely bound.", "°C": [200, 300, 400], "forward": {"rev-vdW-DF2_zero_point_change_to_the_top_eV": -0.03, "rev-vdW-DF2_prefactor_over_the_top_at_300_°C_per_s": "2.0e+13", "log10_rate_constant_per_s": {"rev-vdW-DF2": [1.7, 3.8, 5.2], "r²SCAN+rVV10": [0.8, 3.1, 4.6], "optB88-vdW": [1.7, 3.8, 5.3], "RPBE": [3.2, 5.0, 6.3], "range": [2.4, 1.9, 1.7], "range_without_RPBE": [0.9, 0.7, 0.7]}}, "backward": {"rev-vdW-DF2_zero_point_change_to_the_top_eV": -0.13, "rev-vdW-DF2_prefactor_over_the_top_at_300_°C_per_s": "1.2e+10", "log10_rate_constant_per_s": {"rev-vdW-DF2": [0.7, 2.3, 3.4], "r²SCAN+rVV10": [0.9, 2.4, 3.6], "optB88-vdW": [0.1, 1.8, 3.0], "RPBE": [-2.8, -0.6, 1.0], "range": [3.7, 3.0, 2.6], "range_without_RPBE": [0.8, 0.6, 0.6]}}}, "in_rev-vdW-DF2": {"apart": {"Zr(CH3)2*": "Zr to 3 Si and 3 Zr; C to 1 Zr", "H*": "H to 1 Si and 1 Zr", "Zr(CH3)*": "Zr to 4 Si and 2 Zr", "CH4*": "no bond to the slab"}, "along_the_path": {"before": {"eV_against_the_top_on_the_structures_mesh": -0.62, "parting_Zr1–C2_Å": 2.24, "forming_C2–H10_Å": 2.8, "bonded": "Zr to 3 Si and 3 Zr; C to 1 Zr; H to 1 Zr"}, "top": {"eV_against_the_top_on_the_structures_mesh": 0.0, "parting_Zr1–C2_Å": 2.38, "forming_C2–H10_Å": 1.68, "bonded": "Zr to 3 Si and 3 Zr; H to 1 Si"}, "after": {"eV_against_the_top_on_the_structures_mesh": -1.09, "parting_Zr1–C2_Å": 3.04, "forming_C2–H10_Å": 1.11, "bonded": "Zr to 4 Si and 2 Zr"}}, "at_the_top": {"bonds_to_the_slab_Å": {"Zr1–Si(s)": [2.63, 2.68, 2.97], "Zr1–Zr(s)": [3.27, 3.34, 3.83], "H10–Si(s)": [1.79]}, "own_bonds_Å": {"Zr1–C2": 2.38, "Zr1–C6": 2.25, "Zr1–H10": 1.94}, "bader_charge_e": 0.44, "bader_charges_e": {"Zr1": 1.6, "C2": -0.37, "C6": -0.51}, "work_function_eV": {"clean": 4.95, "with_it": 4.72}, "d_band_centre_of_the_bonded_atoms_when_clean_eV": 1.3, "largest_move_of_a_slab_atom_Å": 0.15, "wavenumbers_cm-1": "745i 26i 55 70 101 133 158 166 185 205 350 370 408 421 462 712 789 1091 1140 1352 1362 1366 1387 1510 2868 2896 2967 2975 2982 3009", "structure_Å": "Zr1 0.00 0.00 1.00; C2 1.71 -1.07 2.27; H3 2.68 -1.44 1.90; H4 1.31 -1.79 3.00; H5 1.89 -0.10 2.77; C6 -1.11 0.51 2.89; H7 -0.58 0.16 3.79; H8 -2.12 0.05 2.89; H9 -1.26 1.61 2.99; H10 0.85 -1.74 0.99; Si(s) 0.30 -0.13 -1.95; Zr(s) 2.60 -1.66 -1.27; Zr(s) -2.39 -0.62 -1.14; Zr(s) -0.29 2.54 -1.15; Si(s) 2.02 1.05 -0.42; Si(s) -0.14 -2.21 -0.42"}}, "run_times": ["a search for a fragment's poses with the learned potential PET-MAD (63 atoms): 326 s on 16 vCPUs (AMD EPYC).", "a search for a step's saddles with the learned potential PET-MAD (64 atoms): 1,373 s on 16 vCPUs (AMD EPYC).", "rev-vdW-DF2 search for a saddle and its ends in our DFT code, with the learned potential PET-MAD choosing the steps, 2 runs (64 atoms): 837 to 1,188 s each on 16 vCPUs (Intel Xeon).", "rev-vdW-DF2 relaxation of a slab in our DFT code (54 atoms): 18 s on 16 vCPUs (AMD EPYC).", "rev-vdW-DF2 single point on a slab in our DFT code, with a search for lower electronic states, 3 runs (54 to 64 atoms): 11 to 204 s each on 16 vCPUs (AMD EPYC, Intel Xeon).", "r²SCAN+rVV10 single point on a slab in our DFT code, with a search for lower electronic states, 2 runs (54 to 64 atoms): 68 to 105 s each on 16 vCPUs (AMD EPYC, Intel Xeon).", "optB88-vdW single point on a slab in our DFT code, with a search for lower electronic states, 2 runs (54 to 64 atoms): 38 to 50 s each on 16 vCPUs (AMD EPYC, Intel Xeon).", "RPBE single point on a slab in our DFT code, with a search for lower electronic states, 2 runs (54 to 64 atoms): 16 to 32 s each on 16 vCPUs (AMD EPYC).", "searches for saddles and their ends with a learned potential, and not DFT (64 atoms): 23 s on one shared H100.", "rev-vdW-DF2 force constants of an adsorbate by finite differences in our DFT code, 2 runs (64 atoms): 663 to 1,209 s each on 16 vCPUs (Intel Xeon)."]}